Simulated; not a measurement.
{"formula": "BaIrB", "space_group": "P4/nmm", "property": "relaxed structure and formation energy", "method": {"name": "r²SCAN+rVV10", "program": "our DFT code", "known_error": "On layered crystals in our tests, it missed measured formation enthalpies by 0.08 eV per atom and volumes by 1.9% on average. Its competing phases and elements may have used any of our builds. Put on one zero, their energies agreed within 0.13 meV per atom in nine of ten, but about one magnetic run in fifty ended in another state."}, "notes": ["A learned potential took the relaxation's first steps, and DFT finished it. No distortion of lower symmetry was looked for, except any that an order of spins or orbitals brings, so the crystal may be unstable against one.", "The values with spin–orbit coupling rest on a further run, with no atom moved and the spins started along c. All the others leave it out. In our tests on six compounds, our DFT code and VASP differed by 0.01 eV per atom on average in the coupling's effect on the formation energy.", "The hull is built from a list of measured and predicted phases of these elements, in the same method. Most of those were relaxed by a learned potential and then loosely by DFT, which in a few left the potential's cell as it was.", "In our tests the cohesive energies of 22 transition metals missed by 0.4 eV per atom on average, and a compound carries its elements' errors in proportion.", "The states at the Fermi level are averaged over about 0.1 eV.", "The formation energy is relative to bcc Ba, fcc Ir and α-rhombohedral B."], "caution": "Some of these results are doubtful; see the notes after them.", "structure": {"origin_choice": 2, "cell": {"a": 3.929, "c": 9.631}, "sites": [["Ba", "2c", 0.25, 0.25, 0.286], ["Ir", "2a", 0.75, 0.25, 0], ["B", "2c", 0.25, 0.25, 0.9152]], "relaxed_in": "r²SCAN+rVV10", "before_relaxation": {"source": "a calculated one from the Alexandria database", "space_group": "P4/nmm", "origin_choice": 2, "cell": {"a": 3.958, "c": 9.786}, "sites": [["Ba", "2c", 0.25, 0.25, 0.2852], ["Ir", "2a", 0.75, 0.25, 0], ["B", "2c", 0.25, 0.25, 0.9153]]}}, "values": {"formation_energy_eV_per_atom": -0.481, "energy_above_hull_meV_per_atom": 23, "cohesive_energy_eV_per_atom": 5.86, "band_gap_eV": 0.0, "states_at_fermi_level_per_eV_per_atom": 0.24, "unenhanced_sommerfeld_coefficient_mJ_per_K2_per_mol_of_atoms": 0.57, "density_g_per_cm3": 7.6, "volume_Å3_per_atom": 24.79, "magnetic_order": "antiferromagnetic", "kind_of_order_is_decided_in_this_method": true, "net_moment_μB_per_formula_unit": 0.0, "formation_energy_with_spin_orbit_eV_per_atom": -0.461, "band_gap_with_spin_orbit_eV": 0.0, "states_at_fermi_level_with_spin_orbit_per_eV_per_atom": 0.45, "dimensions_of_bonding": 2, "is_polar": false, "nearest_neighbours_Å": {"Ir–B": 2.13, "Ba–Ir": 3.38}, "neighbours": {"Ba": "4 Ir at 3.38 Å, 5 B (4 at 3.39 and 1 at 3.57 Å) and 4 Ba at 3.93 Å", "Ir": "4 B at 2.13 Å, 4 Ir at 2.78 Å and 4 Ba at 3.38 Å", "B": "4 Ir at 2.13 Å and 4 Ba at 3.39 Å [BIr₄Ba₄ square antiprism]"}, "lowest_mixture_of_other_formulas": [{"formula": "BaIr2B2", "space_group": "Fddd", "share_of_atoms": 0.76, "formation_energy_eV_per_atom": -0.592, "structure_is_by_analogy": true}, {"formula": "Ba6Ir", "space_group": "Pnma", "share_of_atoms": 0.206, "formation_energy_eV_per_atom": -0.159, "structure_is_from": "Alexandria"}, {"formula": "BaB6", "space_group": "Pm-3m", "share_of_atoms": 0.034, "formation_energy_eV_per_atom": -0.515, "structure_is_from": "the Materials Project"}], "energy_above_that_mixture_meV_per_atom": 19}, "notes_on_the_results": {"notes": ["The strongest bonds, judged by their lengths, form layers, and the shortest contact between those is Ba–Ba at 4.97 Å.", "The crystal lies 23 meV per atom above another structure of this formula, one built by analogy with a form of CaIrB, in space group Cmce. That structure has a formation energy of −0.505 eV per atom and 21.2 Å³ per atom, and is listed with 12 atoms in its primitive cell. On its own mesh of k-points, that structure's gap is zero in r²SCAN+rVV10.", "The relaxed crystal is itself among the listed phases, one from Alexandria.", "Only some starts reach its moments, and DFT often gives such a metal moments that the real one lacks, so this one's may not be real.", "It has no gap, as the valence and conduction bands overlap, by at least 0.24 eV.", "With spin–orbit coupling it has no gap, as the valence and conduction bands overlap by at least 0.40 eV. Without it there is none, as they overlap by at least 0.24 eV. The two overlaps come from different k-points, so a change in them needn't all be the coupling's."]}, "run_times": {"relaxation_and_ground_state": ["The learned potential PET-MAD, first guess at the structure, which DFT may not use (6 atoms): 9 s on 4 vCPUs (Intel Xeon).", "Our DFT code, r²SCAN+rVV10 single point, 8 runs: from 7 s (6 atoms, 256 k-points, light settings) to 39 s (12 atoms, 128 k-points, spin-polarised, light settings) on 4 vCPUs (AMD EPYC), summing to 2.1 min.", "Our DFT code, r²SCAN+rVV10 single point, 2 runs (12 atoms, 128 k-points, spin-polarised, light settings): 17 to 18 s each on 16 vCPUs (AMD EPYC).", "Our DFT code, r²SCAN+rVV10 relaxation (6 atoms, 256 k-points, 6 steps): 15 s on 4 vCPUs (AMD EPYC).", "Our DFT code, r²SCAN+rVV10 relaxation, 3 runs (6 atoms): from 11 s (588 k-points, 5 steps) to 26 s (588 k-points, spin-polarised, 5 steps) on 16 vCPUs (AMD EPYC), summing to 59 s.", "Our DFT code, r²SCAN+rVV10 single point with band energies, 3 runs (6 atoms, 588 k-points, spin-polarised): from 14 s (bands at 13 k-points) to 50 s (bands at 160 k-points) on 16 vCPUs (AMD EPYC), summing to 96 s.", "Our DFT code, r²SCAN+rVV10 single point with band energies (6 atoms, 588 k-points, bands at 10 k-points, spin-polarised): 36 s on 4 vCPUs (AMD EPYC).", "Our DFT code, r²SCAN+rVV10 single point with density of states (6 atoms, 128 k-points, 1,024-point k-mesh for the density of states, spin-polarised): 14 s on 16 vCPUs (AMD EPYC).", "Our DFT code, r²SCAN+rVV10+SOC single point with density of states (6 atoms, 128 k-points, 1,024-point k-mesh for the density of states): 73 s on 16 vCPUs (AMD EPYC).", "Our DFT code, r²SCAN+rVV10+SOC single point with band energies (6 atoms, 128 k-points, bands at 11 k-points): 44 s on 16 vCPUs (AMD EPYC).", "Together these used 98 vCPU-minutes."]}}